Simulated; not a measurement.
{"formula": "AgAuS3", "space_group": "P2_1/c", "property": "spin–orbit splittings at the band edges", "method": {"name": "r²SCAN with spin–orbit coupling", "program": "dft", "known_error": "In our tests on 11 semiconductors with no atom heavier than tellurium, r²SCAN's split-off energies were typically 5% under the measured ones (in Carrier and Wei, arXiv:cond-mat/0403409), while its gaps are usually too narrow, and its spin splittings have had only one test against measurement (Sakano et al., arXiv:1205.3005)."}, "notes": ["The bands, and so the gap, were made self-consistent with spin–orbit coupling, with no atom moved.", "The crystal has an inversion, which with time reversal keeps every level twofold, so no band's spins are split.", "Coordinates of k are in the reciprocal axes of the conventional cell.", "The remaining notes are on the crystal's structure and ground state.", "r²SCAN puts Cu's and Ag's filled d levels too high, so such a compound's gap is typically 0.6 to 1.1 eV too narrow, and can close."], "structure": {"cell": {"a": 4.562, "b": 11.508, "c": 8.615, "beta": 93.28}, "sites": [["Ag", "4e", 0.2693, 0.1893, 0.4113], ["Au", "4e", 0.3365, 0.5883, 0.8085], ["S", "4e", 0.0098, 0.736, 0.8539], ["S", "4e", 0.2672, 0.6199, 0.4188], ["S", "4e", 0.339, 0.5635, 0.1915]], "relaxed_in": "r²SCAN", "starting_structure": "a calculated one from the Alexandria database"}, "values": {"r²SCAN_gap_without_the_coupling_eV": 1.02, "r²SCAN_gap_with_the_coupling_eV": 1.0, "valence_top_at": "near k = (0.04, 0, 0.21)", "conduction_bottom_at": "Γ", "valence_spin_splitting_meV": 0, "valence_spin_splitting_coefficient_α_eV_Å": 0, "conduction_spin_splitting_meV": 0, "conduction_spin_splitting_coefficient_α_eV_Å": 0}, "ground_state": {"method": "r²SCAN", "program": "dft", "energy_above_hull_meV_per_atom": 96, "magnetic_order": "none"}, "notes_on_the_results": {"notes": ["Without the coupling, neither edge is a threefold level that lies clear of the other bands, so no split-off energy is given."]}, "run_times": {"this_property": ["r²SCAN+SOC single point with band energies (20 atoms, 20 k-points, with a search for the band edges over many further k-points): 26 s on 16 vCPUs (AMD EPYC)."]}}